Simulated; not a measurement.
{"formula": "NdZn3", "space_group": "Pnma", "property": "electric field gradients and quadrupole couplings", "method": {"name": "r²SCAN", "program": "our DFT code", "known_error": "In our tests on 74 crystals, 83 quadrupole couplings of various elements lay typically 10% from the measured ones, and within 25% four times in five, though small ones can be far off."}, "notes": ["The gradients are for atoms at rest. Vzz is the tensor's principal value of largest size. A coupling is the size of eQVzz/h, for the isotope's tabulated quadrupole moment Q (Stone, IAEA, INDC(NDS)-0833, 2021). A site's number counts its element's sites in the structure's order.", "In our tests on five metals of lanthanides with 4f in the core, each relaxed in both codes, our DFT code's and VASP's gradients at atoms other than the lanthanide and Pt differed by up to a quarter, and small ones and their asymmetries by more.", "Any hyperfine field from the 4f moments of Nd is left out.", "The remaining notes are on the crystal's structure and ground state.", "Nd is calculated as trivalent, with its 4f electrons held in the core, so their moment and levels are left out. Its PAW file is pslibrary's, regenerated with an added f projector that was set by agreement with VASP."], "values": {"sites": {"Nd": {"Vzz_1e21_V_per_m2": null}, "Zn1": {"Vzz_1e21_V_per_m2": 3.84, "asymmetry": 0.26, "Vzz_axis": "at 48° to its shortest bond (to Zn)", "isotope": "67Zn", "quadrupole_coupling_size_MHz": 11.3, "highest_NQR_line_MHz": 3.35}, "Zn2": {"Vzz_1e21_V_per_m2": 4.03, "asymmetry": 0.42, "Vzz_axis": "at 76° to its shortest bond (to Zn)", "isotope": "67Zn", "quadrupole_coupling_size_MHz": 11.9, "highest_NQR_line_MHz": 3.45}, "Zn3": {"Vzz_1e21_V_per_m2": 3.37, "asymmetry": 0.71, "Vzz_axis": "along b", "isotope": "67Zn", "quadrupole_coupling_size_MHz": 9.93, "highest_NQR_line_MHz": 2.76}}}, "structure": {"cell": {"a": 6.705, "b": 4.494, "c": 10.226}, "sites": [["Nd", "4c", 0.2203, 0.25, 0.1531], ["Zn", "4c", 0.0907, 0.25, 0.8521], ["Zn", "4c", 0.2698, 0.25, 0.4515], ["Zn", "4c", 0.4648, 0.25, 0.8898]], "relaxed_in": "r²SCAN", "starting_structure": "a calculated one from the Materials Project"}, "ground_state": {"method": "r²SCAN", "program": "our DFT code", "energy_above_hull_meV_per_atom": 9, "magnetic_order_without_4f_moments": "none"}, "notes_on_the_results": {"notes": ["In 10²¹ V/m², Vzz comes out as +5.78 (asymmetry 0.51) at Nd. That isn't given as a value, since the 4f electrons are frozen as a round shell, which leaves out their own gradient."]}, "run_times": {"this_property": ["Our DFT code, r²SCAN single point with electric field gradients, 2 runs (16 atoms): 19 s (288 k-points) and 31 s (616 k-points) on 16 vCPUs (AMD EPYC)."]}}